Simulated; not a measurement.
{"formula": "RbKIn2Cl4", "space_group": "P2/m", "property": "spin–orbit splittings at the band edges", "method": {"name": "r²SCAN with spin–orbit coupling", "program": "dft", "known_error": "In our tests on 11 semiconductors with no atom heavier than tellurium, r²SCAN's split-off energies were typically 5% under the measured ones (in Carrier and Wei, arXiv:cond-mat/0403409), while its gaps are usually too narrow, and its spin splittings have had only one test against measurement (Sakano et al., arXiv:1205.3005)."}, "notes": ["The bands, and so the gap, were made self-consistent with spin–orbit coupling, with no atom moved.", "The crystal has an inversion, which with time reversal keeps every level twofold, so no band's spins are split.", "Coordinates of k are in the reciprocal axes of the conventional cell.", "The remaining notes are on the crystal's structure and ground state.", "The gap of a halide in r²SCAN+rVV10 is typically 25 to 35% too narrow, by our tests."], "structure": {"cell": {"a": 7.833, "b": 4.492, "c": 7.789, "beta": 109.32}, "sites": [["Rb", "1a", 0, 0, 0], ["K", "1f", 0, 0.5, 0.5], ["In", "1e", 0.5, 0.5, 0], ["In", "1g", 0.5, 0, 0.5], ["Cl", "2m", 0.2455, 0, 0.7422], ["Cl", "2n", 0.2501, 0.5, 0.2567]], "relaxed_in": "r²SCAN+rVV10", "starting_structure": "a calculated one from the Alexandria database"}, "values": {"r²SCAN_gap_without_the_coupling_eV": 3.04, "r²SCAN_gap_with_the_coupling_eV": 3.02, "valence_top_at": "zone-boundary point k = (0, 0.5, 0.5)", "conduction_bottom_at": "zone-boundary point k = (0.5, 0, 0)", "valence_spin_splitting_meV": 0, "valence_spin_splitting_coefficient_α_eV_Å": 0, "conduction_spin_splitting_meV": 0, "conduction_spin_splitting_coefficient_α_eV_Å": 0}, "ground_state": {"method": "r²SCAN+rVV10", "program": "dft", "energy_above_hull_meV_per_atom": 100, "magnetic_order": "none"}, "notes_on_the_results": {"notes": ["Without the coupling, neither edge is a threefold level that lies clear of the other bands, so no split-off energy is given."]}, "run_times": {"this_property": ["r²SCAN single point, 2 runs (8 atoms): 4 s (32 k-points) and 7 s (144 k-points) on 4 vCPUs (AMD EPYC).", "r²SCAN single point with band energies, 2 runs (8 atoms, 32 k-points): 10 s (bands at 19 k-points) and 15 s (bands at 96 k-points) on 4 vCPUs (Intel Xeon).", "r²SCAN+SOC single point with band energies (8 atoms, 32 k-points, with a search for the band edges over many further k-points): 4 s on 16 vCPUs (AMD EPYC).", "Together these used 3.5 vCPU-minutes."]}}